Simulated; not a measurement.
{"formula": "CaBi2PtO6", "space_group": "R3", "property": "relaxed structure and formation energy", "method": {"name": "r²SCAN", "program": "dft", "known_error": "On oxides and halides in our tests, it missed measured formation enthalpies by 0.07 eV per atom and volumes by 1% on average. Its competing phases and elements may have used any of our builds. Put on one zero, their energies agreed within 0.13 meV per atom in nine of ten, but about one magnetic run in fifty ended in another state."}, "notes": ["A learned potential took the relaxation's first steps, and DFT finished it. No distortion of lower symmetry was looked for, except any that an order of spins or orbitals brings, so the crystal may be unstable against one.", "The values with spin–orbit coupling rest on a further run, with no atom moved. All the others leave it out. In our tests on four compounds of Pb, formation energies lay 0.12 eV per atom below measured enthalpies on average without the coupling, and 0.03 below with it.", "The hull is built from a list of measured and predicted phases of these elements, in the same method. Most of those were relaxed by a learned potential and then loosely by DFT, which in a few left the potential's cell as it was.", "In our tests the cohesive energies of 22 transition metals missed by 0.4 eV per atom on average, and a compound carries its elements' errors in proportion.", "Without spin–orbit coupling, which lowers free atoms of Tl, Pb, Bi and Po, the cohesive energy is too high.", "A label such as Bi1 counts that element's sites, in the structure's order.", "The formation energy is relative to fcc Ca, rhombohedral Bi, fcc Pt and O₂ molecules.", "Our list of phases has no other structure of this formula, so none was compared.", "In our tests on compounds of Rh, Ir, Pd, Pt or Au with oxygen or a halogen, the gap in r²SCAN was typically 30 to 50% narrower than HSE06's, which may itself be too wide.", "With spin–orbit coupling a gap in r²SCAN is usually too narrow, so it needn't be nearer the real one than the gap without."], "caution": "Some of these results are doubtful; see the notes after them.", "values": {"formation_energy_eV_per_atom": -1.479, "energy_above_hull_meV_per_atom": 60, "cohesive_energy_eV_per_atom": 4.42, "band_gap_eV": 1.8, "gap_is_direct": false, "least_direct_gap_eV": 1.9, "density_g_per_cm3": 8.77, "volume_Å3_per_atom": 14.19, "magnetic_order": "none", "formation_energy_with_spin_orbit_eV_per_atom": -1.402, "band_gap_with_spin_orbit_eV": 1.61, "least_direct_gap_with_spin_orbit_eV": 1.67, "dimensions_of_bonding": 3, "is_polar": true, "nearest_neighbours_Å": {"Pt–O": 1.98, "Ca–O": 2.22, "Bi–O": 2.33}, "neighbours": {"Ca": "6 O (3 at 2.22 and 3 at 2.36 Å) [CaO₆ octahedron, angles 79 to 103°]", "Bi1": "6 O (3 at 2.33 and 3 at 2.48 Å)", "Bi2": "6 O (3 at 2.36 and 3 at 2.49 Å)", "Pt": "6 O (3 at 1.98 and 3 at 2.07 Å) [PtO₆ octahedron, angles 84 to 98°]", "O1": "1 Pt at 2.07 Å, 2 Bi at 2.33 and 2.49 Å and 1 Ca at 2.36 Å", "O2": "1 Pt at 1.98 Å, 1 Ca at 2.22 Å and 2 Bi at 2.36 and 2.48 Å"}, "shortest_distances_of_other_pairs_Å": {"Bi–Pt": 3.07, "Ca–Bi": 3.17}, "lowest_mixture_of_other_formulas": [{"formula": "Bi2O3", "space_group": "P2_1/c", "share_of_atoms": 0.5, "formation_energy_eV_per_atom": -1.284, "structure_is_from": "the Materials Project"}, {"formula": "CaPtO3", "space_group": "Cmcm", "share_of_atoms": 0.5, "formation_energy_eV_per_atom": -1.793, "structure_is_from": "the Materials Project"}], "energy_above_that_mixture_meV_per_atom": 60}, "structure": {"cell": {"a": 5.812, "c": 14.551}, "sites": [["Ca", "3a", 0, 0, 0], ["Bi", "3a", 0, 0, 0.2181], ["Bi", "3a", 0, 0, 0.7251], ["Pt", "3a", 0, 0, 0.5145], ["O", "9b", 0.0073, 0.412, 0.7774], ["O", "9b", 0.0473, 0.7636, 0.6014]], "relaxed_in": "r²SCAN", "before_relaxation": {"source": "a calculated one from the Alexandria database", "space_group": "R3", "cell": {"a": 5.848, "c": 14.853}, "sites": [["Ca", "3a", 0, 0, 0], ["Bi", "3a", 0, 0, 0.2171], ["Bi", "3a", 0, 0, 0.7243], ["Pt", "3a", 0, 0, 0.5145], ["O", "9b", 0.005, 0.4049, 0.7767], ["O", "9b", 0.0403, 0.756, 0.6011]]}}, "notes_on_the_results": {"notes": ["In a separate calculation of its elastic constants at 0 K, a strain lowered the structure's energy, so it came out mechanically unstable. These values are for it undistorted.", "Through its 6 O, Ca shares a face with 1 Bi, edges with 3 Bi, and corners with 3 Bi and 6 Pt. Through its 6 O, Bi1 shares a face with 1 Ca, edges with 3 Pt, and corners with 3 Ca and 6 Bi (Bi–O–Bi 116 to 120°). Through its 6 O, Bi2 shares a face with 1 Pt, edges with 3 Ca, and corners with 6 Bi (Bi–O–Bi 116 to 120°) and 3 Pt. Through its 6 O, Pt shares a face with 1 Bi, edges with 3 Bi, and corners with 6 Ca and 3 Bi.", "No moments survive from a start with parallel spins.", "The band gap is indirect, from the zone-boundary point k = (0, 0, 1.5) to the zone-boundary point k = (0, 0.5, 1). The least direct gap lies at the zone-boundary point k = (0, 0.5, 1). Here k is in the reciprocal axes of the conventional cell."]}, "run_times": {"relaxation_and_ground_state": ["The learned potential PET-MAD, first guess at the structure, which DFT may not use (10 atoms): 11 s on 4 vCPUs (Intel Xeon).", "r²SCAN single point, 3 runs (10 atoms): from 7 s (50 k-points) to 18 s (320 k-points) on 4 vCPUs (AMD EPYC), summing to 36 s.", "r²SCAN relaxation (10 atoms, 4×4×4 k-mesh, 6 steps): 12 s on 4 vCPUs (AMD EPYC).", "r²SCAN single point with band energies, 3 runs (10 atoms, 4×4×4 k-mesh): from 9 s (bands at 15 k-points) to 17 s (bands at 81 k-points) on 4 vCPUs (AMD EPYC), summing to 38 s.", "r²SCAN+SOC single point with band energies (10 atoms, 50 k-points, bands at 10 k-points): 18 s on 4 vCPUs (AMD EPYC).", "r²SCAN+SOC single point with band energies (10 atoms, 50 k-points, with a search for the band edges over many further k-points): 23 s on 16 vCPUs (AMD EPYC).", "Together these used 14 vCPU-minutes."]}}